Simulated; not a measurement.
{"formula": "Ce3Al", "space_group": "P6_3/mmc", "property": "sound speeds, the Debye temperature, and rough estimates of the thermal conductivity", "method": {"name": "Christoffel's equation for sound, starting from the crystal as relaxed in LDA", "program": "dft", "in_general": "The elastic constants, from strained cells in the ground state's own method, give the speeds and the Debye temperature. Cahill's model gives the conductivity of a glass, and Slack's formula a rough one for the crystal, with no scattering calculated and the anharmonicity guessed from Poisson's ratio. In our test on 51 measured crystals, with r²SCAN's elastic constants, Slack's was typically off by a factor of 2.6, either way. The ground state's own program gives the stresses. Our own scripts fit the elastic constants to them, and apply the published formulas."}, "structure": {"cell": {"a": 6.495, "c": 5.177}, "sites": [["Ce", "6h", 0.812, 0.624, 0.25], ["Al", "2c", "1/3", "2/3", 0.25]], "relaxed_in": "LDA", "starting_structure": "a measured one from the Crystallography Open Database"}, "values": {"longitudinal_sound_speed_of_a_polycrystal_in_km/s": null, "shear_sound_speed_of_a_polycrystal_in_km/s": null, "Debye_mean_of_the_sound_speeds_in_km/s": null, "highest_sound_speed_in_any_direction_in_km/s": null, "lowest_sound_speed_in_any_direction_in_km/s": null, "acoustic_impedance_of_a_polycrystal_in_MRayl": null, "Debye_temperature_from_the_elastic_constants_in_K": null, "least_lattice_thermal_conductivity_at_300_K_by_Cahill's_model_in_W/(m_K)": null, "lattice_thermal_conductivity_at_300_K_by_Slack's_formula_in_W/(m_K)": null}, "notes_on_the_results": {"notes": ["Sound, from the elastic constants by the DFT code's LDA: not settled. The different strains' stresses disagree too much to give reliable elastic constants."]}, "run_times": {"this_calculation": ["LDA relaxation in a fixed cell for the elastic constants, 4 runs (8 atoms, 1,573 k-points): from 14 s (4 steps) to 2.9 min (11 steps) on 16 vCPUs (AMD EPYC), summing to 5.9 min.", "LDA single point for the elastic constants (8 atoms, 1,573 k-points): 44 s on 4 vCPUs (Intel Xeon).", "Together these used 98 vCPU-minutes."]}}